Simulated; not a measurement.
{"film": "HfSi", "face": "HfSi(210)", "precursor": "HfCp2Cl2", "co_reactants": ["SiH3CH3"], "abbreviations": {"CpH": "cyclopentadiene, C5H6", "Cp": "cyclopentadienyl, C5H5"}, "about": "A calculated cycle of thermal atomic layer deposition (ALD), in growth on one face of the film itself, so it says nothing of nucleation on another material. Its values are calculated, and use a measurement only where they say so. The precursor and the process may never have been tried, and volatility wasn't calculated. * marks an adsorbed species, (g) a gas and (s) a solid. Formulas show which atoms are joined, and no multiple bonds.", "caveat": "In rev-vdW-DF2's tests of this slab with Cl, CO and an adatom, a finer k-mesh than the energies' moved an energy of adsorption by up to 0.004 eV (0.2%), a wider cell (where the site was the same) by 0.009 eV (0.5%), and more held layers by 0.07 eV (4.1%), where the percentages are of those energies' mean size.", "series": ["Thermal ALD on HfSi(210) with SiH3CH3, in which the metal's precursor changes", "Thermal ALD on HfSi(210) from HfCp2Cl2, in which the co-reactant changes", "Thermal ALD from HfCp2Cl2 and SiH3CH3, in which the film or its face changes"], "conditions": "HfCp2Cl2 at 10 Pa for 2 s, then SiH3CH3 at 100 Pa for 10 s, each followed by 5 s in vacuum.", "method": {"slab": "The slab was cut from the crystal at rev-vdW-DF2's lattice (a = 6.878, b = 3.778, c = 5.234 Å), and is 6.0 Å thick, with its lowest 42% of atoms held and Si outermost. In rev-vdW-DF2 it had the lowest surface energy of 39 endings of 9 low-index faces that aren't polar, each in its smallest cell, at chemical potentials midway between those of the film's equilibria with its two neighbouring solids.", "dft": "Plane-wave PAW DFT in our DFT code. Each adsorbed fragment and each step was calculated alone on a slab about 11 to 14 Å wide. Learned potentials proposed poses and paths, and rev-vdW-DF2 gave the structures and the adsorbates' harmonic vibrations. r²SCAN+rVV10, optB88-vdW and RPBE are single points on those. optB88-vdW is close kin to rev-vdW-DF2, so their agreement shows little. RPBE has no dispersion, and can leave a molecule unbound on those structures, which acts as a false barrier to its landing, so its kinetics means little for bulky precursors.", "network": "The steps were listed by rule: the loss of each ligand, the scissions of small fragments, chosen transfers of H and of ligands, and the ways to volatile products. A step outside that list may be faster. A metal complex or silane that any of our cycles doses is taken only in the pose in which it lands, even where a step makes it on the face. Some have a form that is lower by 0.2 to about 2 eV, so such a step can be far too slow. A larger ligand breaks down only by the one or two routes that a rough search with the learned potential PET-MAD found easiest, and takes H in one order. That choice matters: for one Ru precursor, adding other cycles' carbon fragments cut the growth 7 to 600 times, and the precursor's own deposition thousands of times.", "rates": "Harmonic transition-state theory, on the adsorbates' own modes less a saddle's lowest, with those under 50 cm⁻¹ raised to that, and ideal gases with their full entropy. There's no tunnelling, and equivalent paths count once. Diffusion and a molecule's landing in its adsorbed state are assumed to have no barrier. An atom joins or leaves a solid, with no barrier, as a bare adatom. On a flat face a lone one usually lies well above the solid, so the last ligand may leave more easily at a real step or island. A metal atom can also do so with one of the face's O, as at a kink, and in a further run with one halogen. Either can give etching, which may or may not be real. Where DFT's layers of a compound film's own elements, or of Al or Zn, gather into islands, atoms also pass straight between those and the solids, which can speed etching as well as growth, though a step's values are a lone adatom's. Other atoms first have to leave theirs.", "simulation": "Our own mean-field rate equations, with 15 sites a nm² and nothing fitted to measurements, ran from the clean face for up to 100 cycles. Residues can go on building up for thousands, so even a growth that isn't marked as still changing may later fall, or stop. By-products never return, one with a metal, Si or B but no C or H leaves no faster than its vapour pressure in that functional allows (where it isn't also a reactant, and the calculated solids and 100 Pa of O2 can make it up; RPBE's is often many powers of ten above the others', and can give false etching), and the face keeps its structure. In a cycle, residues stay on top and block the face, and a solid that their chemical potentials favour is only noted. The precursor was also run by itself, on the steps that all its cycles on this face share, and once more with its metal's carbides, nitrides, oxides and phosphides free to grow and one atomic layer of the film within reach. Any carbon of its own can also become graphite, with no barrier, in a third such run, and in no other. In those three its own O, and its N except on a nitride, are crowded as its other fragments are. No other solid has a surface of its own, so the model can miss the growth of an oxide that ends a real window. The cycles ended sooner only where they repeated exactly, or were very slow to integrate. Any others are marked as still changing if their deposit varied by over 5% plus 0.005 atoms a nm² in the last 30, unless they swing. A swing's mean can depend on the time steps. The metal and each calculated compound of the film's two elements can grow, with no barrier to nucleation or to mixing, though a bare metal atom reaches a compound only through its pure solid, and one atomic layer of the earlier film can react in each cycle, or in the whole of a reactant's run by itself. Many windows rest on that depth. Si or B that nothing takes up stays adsorbed, so its dose limits itself by assumption. Bare foreign adatoms that are under 1e-20 a site name no solid, unless the face also holds islands of them, or bare carbon chains.", "crowding": "A fragment's binding weakens as in DFT's layers of it, or of one with the same two or more atoms other than H, and steeply beyond the densest, which a small cell can make too sharp for a large ligand. Any other, and NH3, is raised by the layer's spreading pressure times its van der Waals footprint, and if it's volatile by at most its binding. Any attraction in DFT's layers is left out, unless single atoms gather into islands. A gas with a calculated vapour pressure counts as volatile above 1e-4 Pa, a sharp switch that can itself start or stop the growth. Only this cycle's own layers lend their curves, so another cycle on this face may crowd the same fragment differently. A molecule that may lie on top of the layer takes almost no room, so one that evaporates slowly can pile up past a layer. A metal complex's saddle is raised as its reactants are, and any other by the mean of its two sides. There are no hydrogen bonds between unlike species, so NH3 and H2O are hindered too much. In 5678 of our rev-vdW-DF2 calculations of a fragment or a saddle in a layer of another, made after this rule was chosen, the mean rise was 0.52 eV, and 0.80 eV by this rule, whose mean error was 0.50 eV (77% of the rises' mean size). 40% of those layers were of O, CO, Cl or F, and 75% on pure metals. A full layer can jam, since a step's products need their whole size in it, which can give a false lack of growth. Growth can be very sensitive to those sizes: making one residue 7% smaller cut one cycle's a hundredfold, and giving fragments that differ only in H their own sizes, in place of one, moved some onsets by over 200 K, in several functionals alike. The model also assumes that H crowds only H, that bare metal atoms crowd only each other, that a co-reactant's own O, N, halogen, Si, B, Al or Zn species crowd only each other (but for O beside a halide or oxide precursor), and that all the rest crowd each other. In DFT's layers those groups do crowd each other. The assumption stands in for a real layer's defects and for reactions on top of it, so the groups' amounts can add up to more than a real face holds. One further run has a single group. Where a layer was calculated in two cells, and its lone fragment binds more strongly in the wider one than in the narrower, that gain is left out, as is any smaller repulsion."}, "checks_against_measurements": ["This model missed our pass mark against published processes (70% of each outcome right, and temperatures within 50 K, better than guessing their median and 75% in order). So did an earlier version, whose cases guided its changes. It ran at its own doses, on flat faces, and is fitted to no case, but wasn't built blind to any. Growth counted, self-limited or not, at any temperature that the paper tried, unless one foreign solid stayed favoured. The figures are rev-vdW-DF2's. Its new cases are too few for a pass. Of 6 processes that grew the metal, it grew it in 3, but all of those are just old cases with one more dose. In 6 that grew an oxide or a nitride, it grew no metal, but nothing else either. For 7 precursors, its temperatures of decomposition were a mean 219 K from the published ones (42% of the absolute temperature; +162 K with its sign), or 120 K (23%; +40 K) if their carbon can become graphite, against 85 K for guessing their median. Many of the published ones are only upper bounds, and one is disputed. On the old cases, which are no test of the changes, it grew the metal in 19 of the 24 that did (RPBE in 4, and rev-vdW-DF2 in 2 if every adsorbate crowds every other), and wrongly in 3 of the 11 that didn't. It was off by 78 K (16%; +58 K) in 18 lowest reported temperatures of growth, against 47 K for guessing, and by 267 K (50%; +255 K) in 8 of decomposition, or 126 K (24%; +37 K) with graphite, against 86 K. Temperatures outside 50 to 650 °C count as those ends, and without graphite 9 of the 15 precursors didn't decompose below 650 °C. Most of the processes that grew the metal burn the ligands of Ru, Rh or Ir, and none confirms the model's growth from a chloride, or of a silicide or an aluminide.", "The model also missed our pass mark on published processes for Co, Cu, Ni, Pt, W and four nitrides, with no silicide or aluminide among them. They were listed beforehand, but the model was then changed after runs on closely related cycles, and a few weren't calculated. In rev-vdW-DF2 it grew the metal in 13 of 15 that did (7 if every adsorbate crowds every other, and 4 in RPBE), though two of those were only a Cu precursor's own decomposition. The count stayed at 13 until more of nitrogen's steps were added, which made it 14, but that came after these results had been seen, so the gain is no test. It grew the metal in just 2 of 12 more that had been set aside as poorer tests. It grew a conducting nitride in 2 of 10 that did, and only from 450 °C. Of 28 that gave an oxide, another nitride or nothing, it wrongly grew the conductor in 11 (4 with that crowding), and nothing in 14. With O₂ or O₃ as the only co-reactant, all 12 processes of Co, Cu, Ni and W really gave oxides, but it gave the metal in 7. It was off by a mean 122 K (23% of the absolute temperature; +89 K with its sign) in 11 lowest reported temperatures of growth, most of all on the nitrides, against 79 K for guessing their median. In 11 temperatures of decomposition, many only bounds and none on Cu or Ni, it was off by 264 K (51%; +264 K), or 135 K (26%; +84 K) with graphite, against 66 K. Those figures count as 650 °C the 2 that didn't grow below that, and the 7 that didn't decompose (1 with graphite).", "Against the tabulated enthalpies of 26 whole reactions of 12 precursors (halides, carbonyls and RuO₄), for each molecule of precursor, the mean absolute error was 1.57 eV (47% of the mean size) in rev-vdW-DF2, 1.59 (47%) in r²SCAN+rVV10, 1.94 (57%) in optB88-vdW and 1.76 (52%) in RPBE. Every one was too far uphill in every method, so the methods' spread doesn't show this error. VASP repeated three of them in all but RPBE, and was a further 0.05 to 0.36 eV uphill (2% to 13% of the error). In rev-vdW-DF2, 93 differences between them of over 0.3 eV (5.1 on average) were 15% off, and 95% had the right sign. So rev-vdW-DF2 missed our pass mark (0.5 eV and 15%). For 3 that burn two precursors' ligands, the mean absolute error was 5.53 eV (8.9% of the mean size) in rev-vdW-DF2, 4.46 (7.1%) in r²SCAN+rVV10, 5.67 (9.1%) in optB88-vdW and 4.88 (7.8%) in RPBE. So rev-vdW-DF2 missed our pass mark (the same).", "Against 15 barriers of small molecules on Ru, Rh, Ir and NiAl, derived from measurements (three are those of functionals that match molecular beams, one of them RPBE), the mean absolute error was 0.41 eV (46% of the mean size) in rev-vdW-DF2, 0.50 (55%) in r²SCAN+rVV10, 0.35 (39%) in optB88-vdW and 0.16 (18%) in RPBE. On average rev-vdW-DF2 put the 7 from the gas 0.56 eV (77%) too low, the 5 splittings on the surface 0.29 eV (31%) too low and the 3 recombinations 0.28 eV (22%) too high. In rev-vdW-DF2, 29 differences between them of over 0.2 eV (0.87 on average) were 58% off, and 86% had the right sign. So rev-vdW-DF2 missed our pass mark (0.2 eV and 25%, with differences under 50% off and 85% right in sign). RPBE met it. Trends between faces are barely tested. No measured case had a halogen, a precursor or a large ligand, or was on Mo or a silicide.", "Against 9 binding energies of H, O and small molecules on Ru, Rh and Ir, derived from measurements, the mean absolute error was 0.33 eV (29% of the mean size) in rev-vdW-DF2, 0.49 (43%) in r²SCAN+rVV10, 0.33 (29%) in optB88-vdW and 0.29 (25%) in RPBE. In rev-vdW-DF2, all of them were too strong. RPBE's error is mostly that of NH₃ and two alkanes, which it binds too weakly or not at all. In rev-vdW-DF2, 7 differences between them of over 0.2 eV (0.61 on average) were 25% off, and 100% had the right sign. So rev-vdW-DF2 missed our pass mark (0.2 eV and 25%, with differences under 50% off and 85% right in sign). Trends between faces are barely tested. No measured case had a halogen, a precursor or a large ligand, or was on Mo or a compound."], "this_network": {"fragments": 84, "steps": {"with a saddle": 113, "with no saddle on their lowest proposed path": 3, "with an estimated top": 5, "dropped, since a fragment of theirs falls apart by itself": 2, "left out for want of a value": 1}, "layers": 14, "left_out": ["SiCl* + H* → HCl* + Si*"]}, "how_steps_are_given": "Each functional's list is the reaction energy and the barrier (electronic, in eV), and log10 of the rate constant per second at 200, 300 and 400 °C. All are for the bare face, and count from reactants that lie apart, so crowding changes them. A rate is the constant times each reactant's coverage, and a landing's is for one site at its dose's pressure. The bonds and the prefactor are rev-vdW-DF2's, and the prefactor goes with the electronic barrier at 300 °C. The lists of fastest steps rank only scissions, chosen transfers and desorption, and not additions or most other reverse steps, which may be faster.", "cycle": {"simulation": "rev-vdW-DF2's at 400 °C", "outcome": "no growth of HfSi, with solid SiC favoured", "route": "A closed route for one unit of film, which doesn't run at any useful rate. It's pieced together from the commonest steps in any of that simulation's cycles, with a preference for taking up a co-reactant and for ordinary by-products. It builds more of a large ligand than it takes up, by running that ligand's breakdown backwards. That is unlikely to be real, as the listed steps can make few other large molecules.", "net": {"reaction": "HfCp2Cl2(g) + SiH3CH3(g) → HfSi(s) + 15/7 CpH(g) + 2/7 CH4(g) + 2 HCl(g)", "electronic energy, and free energy at 200, 300 and 400 °C with each gas at 1 bar, in eV": {"rev-vdW-DF2": [4.06, 2.37, 2.04, 1.71], "r²SCAN+rVV10": [4.47, 2.79, 2.46, 2.13], "optB88-vdW": [4.42, 2.73, 2.4, 2.07], "RPBE": [3.57, 1.88, 1.55, 1.22]}, "agreement": "The functionals agree on the sign at 300 °C, where they differ by up to 0.91 eV, or 43% of its mean size."}, "doses": [{"dose": "HfCp2Cl2", "sum": "HfCp2Cl2(g) + 1/7 Hf(cyclo[CCHCHCHCH])(Cp)* + 11/7 CHCHC* + 1/2 Si* → 1/2 HfSi(s) + 9/14 Hf(cyclo[CCHCHCHCH])* + 23/14 CpH(g) + 2 HCl(g) + 33/14 C2*", "steps": [{"step": "HfCp2Cl2(g) → HfCp2Cl2*", "rev-vdW-DF2": [-1.95, 0.0, 3.6, 3.6, 3.5], "r²SCAN+rVV10": [-2.09, 0.0, 3.6, 3.6, 3.5], "optB88-vdW": [-2.07, 0.0, 3.6, 3.6, 3.5], "RPBE": [-0.21, 0.0, 0.0, -0.2, -0.2]}, {"step": "Hf(cyclo[CCHCHCHCH])(Cp)* → Hf(Cp)* + cyclo[CCHCHCHCH]*", "times": "1/7", "rev-vdW-DF2": [0.3, 0.94, 2.8, 4.5, 5.7], "r²SCAN+rVV10": [0.43, 1.05, 1.5, 3.5, 4.9], "optB88-vdW": [0.29, 0.91, 3.0, 4.7, 5.9], "RPBE": [0.13, 0.77, 4.5, 5.9, 6.9], "bonds_at_the_saddle": "Hf–C 2.87 Å", "log10_prefactor": 12.7}, {"step": "CHCHC* → CHC* + CH*", "times": "11/7", "rev-vdW-DF2": [0.7, 1.68, -3.4, -0.3, 1.8], "r²SCAN+rVV10": [0.64, 1.76, -4.2, -1.1, 1.2], "optB88-vdW": [0.69, 1.66, -3.2, -0.2, 1.9], "RPBE": [0.67, 1.62, -2.7, 0.2, 2.2], "bonds_at_the_saddle": "C–C 2.09 Å", "log10_prefactor": 14.4}, {"step": "CHC* → C2* + H*", "times": "11/7", "rev-vdW-DF2": [0.2, 1.01, 3.7, 5.4, 6.6], "r²SCAN+rVV10": [0.22, 1.11, 2.7, 4.5, 5.9], "optB88-vdW": [0.2, 1.0, 3.8, 5.5, 6.7], "RPBE": [0.35, 1.17, 2.1, 4.0, 5.4], "bonds_at_the_saddle": "C–H 1.87 Å", "log10_prefactor": 14.3}, {"step": "CH* → C* + H*", "times": "11/7", "rev-vdW-DF2": [0.78, 1.69, -3.8, -0.9, 1.2], "r²SCAN+rVV10": [0.95, 1.84, -5.4, -2.1, 0.1], "optB88-vdW": [0.75, 1.73, -4.2, -1.2, 0.9], "RPBE": [1.01, 1.78, -4.7, -1.6, 0.6], "bonds_at_the_saddle": "C–H 1.79 Å", "log10_prefactor": 14.0}, {"step": "2 C* → C2*", "times": "11/14", "rev-vdW-DF2": [-0.84, 0.83, 4.7, 6.2, 7.3], "r²SCAN+rVV10": [-1.08, 0.84, 4.5, 6.1, 7.2], "optB88-vdW": [-0.7, 0.85, 4.5, 6.1, 7.1], "RPBE": [-1.08, 0.67, 6.4, 7.6, 8.4], "bonds_at_the_saddle": "C–C 2.42 Å", "log10_prefactor": 13.5}, {"step": "HfCp2Cl2* → HfCp2Cl* + Cl*", "times": "8/7", "rev-vdW-DF2": [0.03, 0.09, 11.4, 11.5, 11.6], "r²SCAN+rVV10": [0.12, 0.12, 11.3, 11.5, 11.6], "optB88-vdW": [0.14, 0.14, 11.4, 11.5, 11.6], "RPBE": [0.38, 0.38, 10.0, 10.7, 11.1], "bonds_at_the_saddle": "Hf–Cl 3.26 Å", "log10_prefactor": 12.3}, {"step": "HfCp2Cl* → HfCpCl* + (Cp)*", "times": "8/7", "rev-vdW-DF2": [-0.48, 0.35, 9.1, 9.8, 10.3], "r²SCAN+rVV10": [-0.42, 0.37, 9.0, 9.7, 10.2], "optB88-vdW": [-0.46, 0.32, 9.4, 10.1, 10.5], "RPBE": [-0.75, 0.21, 10.6, 11.0, 11.3], "bonds_at_the_saddle": "Hf–C 2.85 Å", "log10_prefactor": 12.9}, {"step": "HfCpCl* → Hf(Cp)* + Cl*", "rev-vdW-DF2": [0.94, 1.25, 0.0, 2.3, 4.0], "r²SCAN+rVV10": [1.08, 1.39, -1.5, 1.1, 2.9], "optB88-vdW": [0.91, 1.23, 0.3, 2.5, 4.2], "RPBE": [0.8, 1.1, 1.5, 3.6, 5.1], "bonds_at_the_saddle": "Hf–Cl 3.47 Å", "log10_prefactor": 13.3}, {"step": "HfCpCl* + Cl* → HfCpCl2*", "times": "1/7", "rev-vdW-DF2": [-0.42, 0.19, 10.2, 10.6, 10.8], "r²SCAN+rVV10": [-0.49, 0.22, 9.9, 10.3, 10.6], "optB88-vdW": [-0.45, 0.21, 10.0, 10.4, 10.6], "RPBE": [-0.38, 0.38, 8.2, 8.9, 9.4], "bonds_at_the_saddle": "Hf–Cl 3.57 Å", "log10_prefactor": 12.2}, {"step": "HfCpCl2* + cyclo[CCHCHCHCH]* → Hf(cyclo[CCHCHCHCH])CpCl2*", "times": "1/7", "note": "Its lowest proposed path had no saddle. Any further barrier is the height of a pose on that path over the lowest one.", "rev-vdW-DF2": [0.79, 1.42, -1.2, 1.5, 3.3], "r²SCAN+rVV10": [0.82, 1.45, -1.5, 1.2, 3.1], "optB88-vdW": [0.76, 1.31, 0.0, 2.4, 4.1], "RPBE": [0.77, 1.48, -1.9, 0.9, 2.9], "log10_prefactor": 13.9}, {"step": "Hf(Cp)* → Hf* + (Cp)*", "times": "1/2", "rev-vdW-DF2": [1.49, 2.06, -8.5, -4.7, -2.0], "r²SCAN+rVV10": [1.83, 2.36, -11.7, -7.4, -4.3], "optB88-vdW": [1.45, 1.99, -7.7, -4.1, -1.5], "RPBE": [1.68, 2.19, -9.9, -5.8, -3.0], "bonds_at_the_saddle": "Hf–C 3.37 Å", "log10_prefactor": 13.4}, {"step": "Hf(Cp)* → Hf(cyclo[CCHCHCHCH])* + H*", "times": "9/14", "rev-vdW-DF2": [0.33, 0.95, 3.8, 5.4, 6.4], "r²SCAN+rVV10": [0.35, 1.0, 3.3, 4.9, 6.1], "optB88-vdW": [0.44, 1.0, 3.3, 4.9, 6.0], "RPBE": [0.77, 1.07, 2.6, 4.3, 5.5], "bonds_at_the_saddle": "C–H 1.63 Å", "log10_prefactor": 13.7}, {"step": "Hf(cyclo[CCHCHCHCH])CpCl2* + H* → HfCp2Cl2*", "times": "1/7", "rev-vdW-DF2": [0.05, 0.79, 4.5, 6.1, 7.1], "r²SCAN+rVV10": [-0.01, 0.77, 4.8, 6.3, 7.3], "optB88-vdW": [-0.11, 0.71, 5.4, 6.8, 7.7], "RPBE": [-0.36, 0.68, 5.7, 7.0, 8.0], "bonds_at_the_saddle": "C–H 1.52 Å", "log10_prefactor": 13.0}, {"step": "(Cp)* + H* → CpH*", "times": "23/14", "rev-vdW-DF2": [0.66, 1.05, 1.0, 3.0, 4.5], "r²SCAN+rVV10": [0.66, 1.11, 0.4, 2.6, 4.1], "optB88-vdW": [0.71, 1.07, 0.8, 2.9, 4.3], "RPBE": [0.77, 1.0, 1.6, 3.5, 4.9], "bonds_at_the_saddle": "C–H 1.13 Å", "log10_prefactor": 12.3}, {"step": "CpH* → CpH(g)", "times": "23/14", "rev-vdW-DF2": [1.17, 1.17, 5.9, 7.9, 9.4], "r²SCAN+rVV10": [1.24, 1.24, 5.1, 7.3, 8.8], "optB88-vdW": [1.12, 1.12, 6.3, 8.3, 9.7], "RPBE": [-0.08, 0.0, 13.0, 13.1, 13.1], "log10_prefactor": 18.2}, {"step": "Cl* + H* → HCl(g)", "times": "2", "note": "No minimum was found for HCl*, whose pieces stand for it.", "rev-vdW-DF2": [1.99, 1.99, -5.9, -2.2, 0.3], "r²SCAN+rVV10": [2.1, 2.1, -7.0, -3.1, -0.4], "optB88-vdW": [2.07, 2.07, -6.7, -2.9, -0.2], "RPBE": [1.53, 1.53, -0.9, 1.9, 3.8], "log10_prefactor": 15.3}, {"step": "Hf* → Hf(s)", "times": "1/2", "reaction_energy_eV": {"rev-vdW-DF2": -1.46, "r²SCAN+rVV10": -1.71, "optB88-vdW": -1.49, "RPBE": -1.51}}, {"step": "Hf(s) + Si* → HfSi(s)", "times": "1/2", "reaction_energy_eV": {"rev-vdW-DF2": -1.74, "r²SCAN+rVV10": -1.95, "optB88-vdW": -1.7, "RPBE": -1.73}}]}, {"dose": "SiH3CH3", "sum": "9/14 Hf(cyclo[CCHCHCHCH])* + SiH3CH3(g) + 33/14 C2* → 1/2 HfSi(s) + 1/7 Hf(cyclo[CCHCHCHCH])(Cp)* + 1/2 CpH(g) + 11/7 CHCHC* + 2/7 CH4(g) + 1/2 Si*", "steps": [{"step": "SiH3CH3(g) → SiH3CH3*", "rev-vdW-DF2": [-1.26, 0.0, 5.1, 5.0, 5.0], "r²SCAN+rVV10": [-1.35, 0.0, 5.1, 5.0, 5.0], "optB88-vdW": [-1.2, 0.0, 5.1, 5.0, 5.0], "RPBE": [-0.49, 0.0, 5.1, 5.0, 4.9]}, {"step": "SiH3CH3* → SiH2CH3* + H*", "rev-vdW-DF2": [-0.11, 0.19, 11.6, 11.9, 12.1], "r²SCAN+rVV10": [-0.12, 0.21, 11.4, 11.7, 11.9], "optB88-vdW": [-0.04, 0.21, 11.4, 11.7, 11.9], "RPBE": [-0.06, 0.2, 11.5, 11.8, 12.0], "bonds_at_the_saddle": "Si–H 1.87 Å", "log10_prefactor": 13.6}, {"step": "SiH2CH3* → SiHCH3* + H*", "rev-vdW-DF2": [0.12, 0.27, 10.8, 11.2, 11.6], "r²SCAN+rVV10": [0.17, 0.31, 10.4, 10.9, 11.3], "optB88-vdW": [0.13, 0.3, 10.5, 11.0, 11.3], "RPBE": [0.16, 0.3, 10.6, 11.0, 11.4], "bonds_at_the_saddle": "Si–H 2.00 Å", "log10_prefactor": 13.7}, {"step": "SiHCH3* → SiCH3* + H*", "rev-vdW-DF2": [0.52, 0.57, 8.2, 9.2, 9.9], "r²SCAN+rVV10": [0.55, 0.6, 7.9, 8.9, 9.6], "optB88-vdW": [0.6, 0.62, 7.6, 8.7, 9.4], "RPBE": [0.64, 0.64, 7.3, 8.5, 9.3], "bonds_at_the_saddle": "Si–H 2.17 Å", "log10_prefactor": 14.1}, {"step": "SiCH3* → CH3* + Si*", "rev-vdW-DF2": [0.18, 0.69, 5.4, 6.6, 7.5], "r²SCAN+rVV10": [0.19, 0.78, 4.5, 5.8, 6.8], "optB88-vdW": [0.23, 0.68, 5.5, 6.7, 7.5], "RPBE": [0.41, 0.76, 4.7, 6.0, 6.9], "bonds_at_the_saddle": "C–Si 2.55 Å", "log10_prefactor": 12.7}, {"step": "C2* → 2 C*", "times": "9/14", "rev-vdW-DF2": [0.84, 1.67, -3.7, -0.7, 1.4], "r²SCAN+rVV10": [1.08, 1.93, -6.5, -3.0, -0.6], "optB88-vdW": [0.7, 1.54, -2.4, 0.4, 2.3], "RPBE": [1.08, 1.75, -4.7, -1.5, 0.8], "bonds_at_the_saddle": "C–C 2.42 Å", "log10_prefactor": 13.9}, {"step": "CH3* → CH2* + H*", "times": "5/7", "rev-vdW-DF2": [-0.16, 0.82, 5.8, 7.1, 8.0], "r²SCAN+rVV10": [-0.17, 0.91, 4.8, 6.3, 7.3], "optB88-vdW": [-0.16, 0.85, 5.5, 6.8, 7.8], "RPBE": [-0.04, 0.89, 5.0, 6.4, 7.4], "bonds_at_the_saddle": "C–H 1.71 Å", "log10_prefactor": 14.3}, {"step": "CH2* → CH* + H*", "times": "5/7", "rev-vdW-DF2": [0.26, 0.97, 3.9, 5.5, 6.6], "r²SCAN+rVV10": [0.28, 1.06, 2.9, 4.7, 6.0], "optB88-vdW": [0.25, 1.0, 3.5, 5.2, 6.4], "RPBE": [0.31, 0.99, 3.6, 5.3, 6.5], "bonds_at_the_saddle": "C–H 1.73 Å", "log10_prefactor": 14.0}, {"step": "Hf(cyclo[CCHCHCHCH])* + H* → Hf(Cp)*", "times": "9/14", "rev-vdW-DF2": [-0.33, 0.62, 6.4, 7.6, 8.4], "r²SCAN+rVV10": [-0.35, 0.65, 6.1, 7.4, 8.2], "optB88-vdW": [-0.44, 0.56, 7.1, 8.1, 8.9], "RPBE": [-0.77, 0.29, 9.9, 10.5, 10.9], "bonds_at_the_saddle": "C–H 1.63 Å", "log10_prefactor": 13.1}, {"step": "Hf(Cp)* → Hf* + (Cp)*", "times": "1/2", "values": "as above"}, {"step": "(Cp)* + H* → CpH*", "times": "1/2", "values": "as above"}, {"step": "CpH* → CpH(g)", "times": "1/2", "values": "as above"}, {"step": "C2* + H* → CHC*", "times": "12/7", "rev-vdW-DF2": [-0.2, 0.82, 4.8, 6.3, 7.4], "r²SCAN+rVV10": [-0.22, 0.89, 4.1, 5.7, 6.9], "optB88-vdW": [-0.2, 0.8, 5.0, 6.5, 7.5], "RPBE": [-0.35, 0.82, 4.8, 6.3, 7.4], "bonds_at_the_saddle": "C–H 1.87 Å", "log10_prefactor": 13.5}, {"step": "CH3* + H* → CH4*", "times": "2/7", "rev-vdW-DF2": [-0.56, 0.55, 8.2, 9.2, 10.0], "r²SCAN+rVV10": [-0.59, 0.57, 8.0, 9.0, 9.8], "optB88-vdW": [-0.64, 0.49, 8.8, 9.7, 10.4], "RPBE": [-0.9, 0.29, 10.9, 11.5, 11.9], "bonds_at_the_saddle": "C–H 1.72 Å", "log10_prefactor": 14.1}, {"step": "CH4* → CH4(g)", "times": "2/7", "rev-vdW-DF2": [0.3, 0.3, 11.5, 11.9, 12.1], "r²SCAN+rVV10": [0.36, 0.36, 10.8, 11.3, 11.6], "optB88-vdW": [0.32, 0.32, 11.3, 11.7, 12.0], "RPBE": [-0.07, 0.0, 13.0, 13.1, 13.1], "log10_prefactor": 14.5}, {"step": "C* + H* → CH*", "times": "9/7", "rev-vdW-DF2": [-0.78, 0.92, 3.6, 5.3, 6.5], "r²SCAN+rVV10": [-0.95, 0.89, 3.9, 5.5, 6.6], "optB88-vdW": [-0.75, 0.98, 3.0, 4.8, 6.0], "RPBE": [-1.01, 0.77, 5.2, 6.6, 7.6], "bonds_at_the_saddle": "C–H 1.79 Å", "log10_prefactor": 13.3}, {"step": "CHC* + CH* → CHCHC*", "times": "12/7", "rev-vdW-DF2": [-0.7, 0.97, 2.8, 4.6, 5.9], "r²SCAN+rVV10": [-0.64, 1.12, 1.2, 3.3, 4.8], "optB88-vdW": [-0.69, 0.97, 2.8, 4.6, 5.9], "RPBE": [-0.67, 0.95, 3.0, 4.8, 6.1], "bonds_at_the_saddle": "C–C 2.09 Å", "log10_prefactor": 13.2}, {"step": "CHCHC* + CH* → CHCHCHC*", "times": "1/7", "rev-vdW-DF2": [-0.25, 1.06, 1.4, 3.4, 4.8], "r²SCAN+rVV10": [-0.22, 1.21, -0.2, 2.1, 3.7], "optB88-vdW": [-0.21, 1.07, 1.3, 3.3, 4.7], "RPBE": [-0.33, 1.11, 0.9, 3.0, 4.5], "bonds_at_the_saddle": "C–C 2.10 Å", "log10_prefactor": 12.7}, {"step": "CHCHCHC* + CH* → CHCHCHCHC*", "times": "1/7", "rev-vdW-DF2": [-0.11, 1.0, 2.1, 3.9, 5.2], "r²SCAN+rVV10": [-0.07, 1.06, 1.5, 3.4, 4.8], "optB88-vdW": [-0.1, 1.01, 1.9, 3.8, 5.1], "RPBE": [-0.13, 1.05, 1.5, 3.5, 4.8], "bonds_at_the_saddle": "C–C 2.24 Å", "log10_prefactor": 12.7}, {"step": "CHCHCHCHC* → cyclo[CCHCHCHCH]*", "times": "1/7", "rev-vdW-DF2": [-0.33, 1.51, -2.8, 0.0, 2.0], "r²SCAN+rVV10": [-0.29, 1.62, -4.0, -1.0, 1.1], "optB88-vdW": [-0.33, 1.51, -2.8, 0.0, 2.0], "RPBE": [-0.52, 1.41, -1.7, 0.9, 2.7], "bonds_at_the_saddle": "C–C 2.06 Å", "log10_prefactor": 13.3}, {"step": "Hf(Cp)* + cyclo[CCHCHCHCH]* → Hf(cyclo[CCHCHCHCH])(Cp)*", "times": "1/7", "rev-vdW-DF2": [-0.3, 0.64, 6.2, 7.3, 8.1], "r²SCAN+rVV10": [-0.43, 0.62, 6.3, 7.4, 8.2], "optB88-vdW": [-0.29, 0.62, 6.3, 7.4, 8.2], "RPBE": [-0.13, 0.64, 6.1, 7.2, 8.1], "bonds_at_the_saddle": "Hf–C 2.87 Å", "log10_prefactor": 12.9}, {"step": "Hf* → Hf(s)", "times": "1/2", "values": "as above"}, {"step": "1/2 Hf(s) + Si* → 1/2 HfSi2(s)", "reaction_energy_eV": {"rev-vdW-DF2": -0.97, "r²SCAN+rVV10": -1.07, "optB88-vdW": -0.96, "RPBE": -0.96}}, {"step": "HfSi2(s) → HfSi(s) + Si*", "times": "1/2", "reaction_energy_eV": {"rev-vdW-DF2": 0.21, "r²SCAN+rVV10": 0.19, "optB88-vdW": 0.21, "RPBE": 0.19}}]}]}, "competing_reactions": {"fastest_steps_of_each_reactant_and_ligand": {"HfCp2Cl2*": [{"step": "HfCp2Cl2* → HfCp2Cl* + Cl*", "values": "as above"}, {"step": "HfCp2Cl2* → Hf(cyclo[CCHCHCHCH])CpCl2* + H*", "rev-vdW-DF2": [-0.05, 0.74, 6.2, 7.3, 8.1], "r²SCAN+rVV10": [0.01, 0.78, 5.8, 7.0, 7.8], "optB88-vdW": [0.11, 0.83, 5.3, 6.6, 7.5], "RPBE": [0.36, 1.04, 3.0, 4.7, 5.8], "bonds_at_the_saddle": "C–H 1.52 Å", "log10_prefactor": 13.8}, {"step": "HfCp2Cl2* + Si* → HfCp2Cl* + SiCl*", "note": "Its top isn't a converged saddle, but is held where a learned potential's was.", "rev-vdW-DF2": [0.49, 0.59, 6.0, 7.1, 7.8], "r²SCAN+rVV10": [0.71, 0.77, 4.1, 5.5, 6.5], "optB88-vdW": [0.58, 0.62, 5.7, 6.8, 7.6], "RPBE": [0.93, 0.93, 3.6, 5.2, 6.2], "log10_prefactor": 12.2}, {"step": "HfCp2Cl2* → HfCp2Cl2(g)", "rev-vdW-DF2": [1.95, 1.95, -2.0, 1.5, 3.8], "r²SCAN+rVV10": [2.09, 2.09, -3.5, 0.2, 2.8], "optB88-vdW": [2.07, 2.07, -3.2, 0.4, 3.0], "RPBE": [0.21, 0.21, 13.0, 13.1, 13.1], "log10_prefactor": 18.6}], "SiH3CH3*": [{"step": "SiH3CH3* → SiH2CH3* + H*", "values": "as above"}, {"step": "SiH3CH3* → SiH3CH3(g)", "rev-vdW-DF2": [1.26, 1.26, 3.7, 5.9, 7.5], "r²SCAN+rVV10": [1.35, 1.35, 2.7, 5.1, 6.8], "optB88-vdW": [1.2, 1.2, 4.3, 6.5, 7.9], "RPBE": [0.49, 0.49, 11.9, 12.7, 13.1], "log10_prefactor": 17.0}, {"step": "SiH3CH3* → SiH3* + CH3*", "rev-vdW-DF2": [0.5, 1.12, 1.0, 3.0, 4.4], "r²SCAN+rVV10": [0.51, 1.16, 0.5, 2.6, 4.1], "optB88-vdW": [0.6, 1.18, 0.3, 2.4, 3.9], "RPBE": [0.77, 1.29, -0.9, 1.5, 3.1], "bonds_at_the_saddle": "C–Si 2.12 Å", "log10_prefactor": 12.8}], "(Cp)*": [{"step": "(Cp)* → cyclo[CCHCHCHCH]* + H*", "rev-vdW-DF2": [0.02, 1.38, -0.3, 1.9, 3.5], "r²SCAN+rVV10": [-0.01, 1.49, -1.5, 0.9, 2.7], "optB88-vdW": [0.13, 1.5, -1.7, 0.8, 2.6], "RPBE": [0.35, 1.67, -3.5, -0.7, 1.3], "bonds_at_the_saddle": "C–H 1.59 Å", "log10_prefactor": 14.0}]}, "the_precursor_alone": {"about": "One dose and purge of the precursor on the clean face at 400 °C, in rev-vdW-DF2's simulation.", "gases_given_off_less_taken_up_per_nm2": {"H2(g)": 2.3, "HfCp2Cl2(g)": -1.8, "HfCl4(g)": 0.89, "C2H2(g)": 0.049}, "left_on_each_nm2": {"CHCHCHC*": 1.3, "CHCHC*": 0.99, "Hf(cyclo[CCHCHCHCH])*": 0.55, "C2*": 0.46, "cyclo[CCHCHCHCH]*": 0.45, "Hf(cyclo[CCHCHCHCH])(Cp)*": 0.34}, "one_of_its_routes": "HfCp2Cl2(g) → 1/2 Hf(cyclo[CCHCHCHCH])(Cp)* + 1/2 HfCl4(g) + cyclo[CCHCHCHCH]* + 3/4 H2(g)", "steps": [{"step": "HfCp2Cl2(g) → HfCp2Cl2*", "values": "as above"}, {"step": "HfCp2Cl2* → Hf(cyclo[CCHCHCHCH])CpCl2* + H*", "values": "as above"}, {"step": "Hf(cyclo[CCHCHCHCH])CpCl2* → HfCpCl2* + cyclo[CCHCHCHCH]*", "note": "Its lowest proposed path had no saddle. Any further barrier is the height of a pose on that path over the lowest one.", "rev-vdW-DF2": [-0.79, 0.62, 7.1, 8.3, 9.2], "r²SCAN+rVV10": [-0.82, 0.63, 7.0, 8.2, 9.1], "optB88-vdW": [-0.76, 0.55, 7.9, 9.0, 9.7], "RPBE": [-0.77, 0.71, 6.2, 7.6, 8.5], "log10_prefactor": 13.8}, {"step": "HfCpCl2* → HfCpCl* + Cl*", "times": "1/2", "rev-vdW-DF2": [0.42, 0.61, 6.3, 7.4, 8.2], "r²SCAN+rVV10": [0.49, 0.71, 5.2, 6.5, 7.4], "optB88-vdW": [0.45, 0.66, 5.8, 7.0, 7.8], "RPBE": [0.38, 0.76, 4.7, 6.0, 7.0], "bonds_at_the_saddle": "Hf–Cl 3.57 Å", "log10_prefactor": 12.7}, {"step": "HfCpCl2* → HfCl2* + (Cp)*", "times": "1/2", "note": "Its top is the highest of several saddles.", "rev-vdW-DF2": [0.82, 1.42, -1.4, 1.1, 3.0], "r²SCAN+rVV10": [1.03, 1.61, -3.4, -0.5, 1.6], "optB88-vdW": [0.84, 1.39, -1.0, 1.5, 3.2], "RPBE": [0.93, 1.54, -2.7, 0.1, 2.1], "bonds_at_the_saddle": "Hf–C 3.26 Å", "log10_prefactor": 13.7}, {"step": "HfCpCl* → Hf(Cp)* + Cl*", "times": "1/2", "values": "as above"}, {"step": "(Cp)* → cyclo[CCHCHCHCH]* + H*", "times": "1/2", "values": "as above"}, {"step": "Hf(Cp)* + cyclo[CCHCHCHCH]* → Hf(cyclo[CCHCHCHCH])(Cp)*", "times": "1/2", "values": "as above"}, {"step": "HfCl2* + Cl* → HfCl3*", "times": "1/2", "rev-vdW-DF2": [-0.56, 0.25, 9.6, 10.0, 10.4], "r²SCAN+rVV10": [-0.69, 0.26, 9.5, 9.9, 10.3], "optB88-vdW": [-0.57, 0.29, 9.2, 9.7, 10.1], "RPBE": [-0.62, 0.44, 7.6, 8.4, 9.0], "bonds_at_the_saddle": "Hf–Cl 3.42 Å", "log10_prefactor": 12.2}, {"step": "HfCl3* + Cl* → HfCl4*", "times": "1/2", "rev-vdW-DF2": [-0.08, 0.32, 8.3, 8.9, 9.3], "r²SCAN+rVV10": [-0.07, 0.35, 7.9, 8.5, 9.0], "optB88-vdW": [-0.05, 0.33, 8.2, 8.8, 9.2], "RPBE": [0.21, 0.66, 4.7, 5.9, 6.7], "bonds_at_the_saddle": "Hf–Cl 3.12 Å", "log10_prefactor": 11.6}, {"step": "HfCl4* → HfCl4(g)", "times": "1/2", "rev-vdW-DF2": [2.69, 2.69, -10.3, -5.5, -2.2], "r²SCAN+rVV10": [2.87, 2.87, -12.2, -7.1, -3.5], "optB88-vdW": [2.71, 2.71, -10.5, -5.6, -2.3], "RPBE": [1.09, 1.09, 6.8, 8.6, 9.8], "log10_prefactor": 18.2}, {"step": "2 H* → H2*", "times": "3/4", "rev-vdW-DF2": [0.09, 0.67, 6.5, 7.7, 8.6], "r²SCAN+rVV10": [0.1, 0.71, 6.1, 7.4, 8.3], "optB88-vdW": [0.05, 0.66, 6.6, 7.8, 8.6], "RPBE": [-0.03, 0.62, 7.1, 8.2, 9.0], "bonds_at_the_saddle": "H–H 1.29 Å", "log10_prefactor": 13.6}, {"step": "H2* → H2(g)", "times": "3/4", "rev-vdW-DF2": [0.38, 0.38, 11.0, 11.6, 11.9], "r²SCAN+rVV10": [0.44, 0.44, 10.4, 11.1, 11.5], "optB88-vdW": [0.37, 0.37, 11.2, 11.7, 12.1], "RPBE": [0.18, 0.18, 13.0, 13.1, 13.1], "log10_prefactor": 14.9}]}, "by_thermodynamics": {"about": "Each reactant's most favourable overall reaction by itself or with the film, whatever its rate, among the calculated solids and this network's gases, by rev-vdW-DF2's free energy at 300 °C.", "HfCp2Cl2": {"reaction": "19 HfSi(s) + HfCp2Cl2(g) → 19/2 HfSi2(s) + 10 HfC(s) + 1/2 HfCl4(g) + 5 H2(g)", "electronic energy, and free energy at 200, 300 and 400 °C with each gas at 1 bar, in eV": {"rev-vdW-DF2": [-5.4, -9.36, -9.87, -10.42], "r²SCAN+rVV10": [-4.81, -8.77, -9.28, -9.82], "optB88-vdW": [-6.1, -10.06, -10.57, -11.12], "RPBE": [-1.61, -5.57, -6.08, -6.63]}, "agreement": "The functionals agree on the sign at 300 °C, where they differ by up to 4.49 eV, or 50% of its mean size."}, "SiH3CH3": {"reaction": "3 HfSi(s) + SiH3CH3(g) → 2 HfSi2(s) + HfC(s) + 3 H2(g)", "electronic energy, and free energy at 200, 300 and 400 °C with each gas at 1 bar, in eV": {"rev-vdW-DF2": [-0.06, -1.36, -1.55, -1.76], "r²SCAN+rVV10": [0.24, -1.06, -1.26, -1.46], "optB88-vdW": [0.0, -1.3, -1.49, -1.7], "RPBE": [0.7, -0.6, -0.8, -1.0]}, "agreement": "The functionals agree on the sign at 300 °C, where they differ by up to 0.75 eV, or 59% of its mean size."}}, "decomposition_in_the_gas": {"method": "Single points in Gaussian bases in our DFT code, on PBE0-D3(BJ) structures, for the single steps that a search with the learned potential OrbMol-v2 found likeliest. Saddles have transition-state theory's rates, and bonds that break without one a ceiling, from rejoining at every collision. The rates are for 10 Pa of the vapour in 100 Pa of N2, and are forward ones alone, so less is lost where the products rejoin. Surfaces, chains and routes of several steps aren't counted, and can be far faster. Against 5 measured rates of silanes' and aluminium alkyls' eliminations at high pressure, the rates were off by a mean factor of 18.1 in ωB97M-V, 19.8 in PBE0-D3(BJ) and 86.0 in r²SCAN-D4. As free-energy barriers, in ωB97M-V, 8 differences between them of over 0.2 eV (0.68 on average) were 29% off, and 100% had the right sign. So ωB97M-V missed our pass mark (tenfold, with differences under 50% off and 85% right in sign). No transition metal's rate was checked, nor the slowing at low pressure. These rates aren't in the simulation.", "HfCp2Cl2": {"fastest_at_400_°C": "HfCp2Cl2 → HfCpCl2 + Cp", "log10 of a ceiling on the calculated channels' forward rate per second at 200, 300 and 400 °C": {"ωB97M-V": [-21.7, -14.3, -9.2], "PBE0-D3(BJ)": [-20.1, -13.1, -8.1], "r²SCAN-D4": [-18.5, -11.7, -6.9], "ωB97M(2)": [-23.4, -15.8, -10.4]}}, "SiH3CH3": {"fastest_at_400_°C": "SiH3CH3 → SiHCH3 + H2", "doubts": ["This molecule is one of the check's. At 915 °C and high pressure, ωB97M-V's rate for single molecules is 1.8 times too slow."], "log10 of the calculated channels' forward rate per second at 200, 300 and 400 °C": {"ωB97M-V": [-14.1, -9.2, -5.7], "PBE0-D3(BJ)": [-12.9, -8.2, -4.9], "r²SCAN-D4": [-12.6, -7.9, -4.7], "ωB97M(2)": [-15.1, -10.0, -6.4], "CCSD(T)": [-14.6, -9.5, -6.0]}}}}, "simulated_growth": {"about": "Simulated every 25 °C. Growth is the metal's atoms a nm² in the last cycle, and counts from 0.15. It's unlimited, as in chemical vapour deposition, if it's over 30 or if a dose of the precursor by itself still deposits over a quarter as much after 200 to 1,900 s of it, on the shared steps, which lack any traps or routes that this cycle's add. That deposit may then still be changing, by tenfold or more. What one reactant deposits otherwise is named at about that share, and etching is a net loss of the metal. Such rates assume an endless supply of gas. Self-limited growth needn't be saturated, since the cycle may clear the residues that stop a reactant by itself. A window is where growth is self-limited, the metal's share of the deposit is within 9 at.% of the film's, the precursor doesn't go on depositing with its residues, and no foreign solid is named. One is named only if it's favoured at the end of every dose (in unlimited growth, of the precursor's), among the elements and the incomplete set of compounds, nearly all binary, that were calculated. The face also has to hold over one atom a nm² of each of its foreign elements, even if only in whole ligands, so a solid may be favoured within a window too. Of several, the one that gains most for each of its atoms is named, though another may be more stable. All four functionals put every checked deposition from a halide, a carbonyl or RuO4 too far uphill, by about half of its enthalpy's mean size, so a lack of growth, or etching, may be false even where they agree.", "doubt": "The precursor's carbon has no sink in the model's main runs, so any that stays shuts the face, and limits the growth by assumption. A lack of deposition by the precursor alone, or a window's upper end, is therefore no sign that it's stable. In the other limit, if its carbon can also become graphite with no barrier, which may be too easy, the precursor alone first goes on depositing at 575 °C in rev-vdW-DF2. Only bare C atoms and chains become graphite, so any other fragments can jam the face, and delay that by over 100 K.", "rev-vdW-DF2": {"outcomes": {"50 to 650 °C": "no growth of HfSi, with solid SiC favoured"}, "°C": [100, 150, 200, 250, 300, 350, 400], "Hf in a cycle": [0, 0, 0, 0, 0, 0, 0], "Si in a cycle": [0, 0, 0, 0, 0, 0, 0], "Hf from the precursor alone, with no sink for its carbon": [0, 0, 0, 0, 0, 0, 0], "Hf from the precursor alone, if its residues can form solids, and its carbon graphite, with no barrier": [0, 0, 0, 0, 0, 0, 0], "C left in broken ligands by its first dose": [2.1, 7.1, 7.1, 7.3, 8.3, 13, 16], "at_400_°C_where_the_cycles_give_no_growth": {"left_on_each_nm2": {"Si*": 15, "C2*": 5.2, "Hf(cyclo[CCHCHCHCH])*": 0.93}, "most_limiting_step": "The face is still slowly filling with C, of which the doses remove less than they bring."}}, "r²SCAN+rVV10": {"outcomes": {"50 to 650 °C": "no growth of HfSi, with solid SiC favoured"}, "°C": [100, 150, 200, 250, 300, 350, 400], "Hf in a cycle": [0, 0, 0, 0, 0, 0, 0], "Si in a cycle": [0, 0, 0, 0, 0, 0, 0], "Hf from the precursor alone, with no sink for its carbon": [0, 0, 0, 0, 0, 0, 0], "Hf from the precursor alone, if its residues can form solids, and its carbon graphite, with no barrier": [0, 0, 0, 0, 0, 0, 0], "C left in broken ligands by its first dose": [2.5, 6.3, 7.1, 7.1, 7.2, 7.6, 11], "at_400_°C_where_the_cycles_give_no_growth": {"left_on_each_nm2": {"Si*": 15, "C2*": 5.0, "Hf(cyclo[CCHCHCHCH])*": 0.72, "CHCHC*": 0.47}, "most_limiting_step": "The face is still slowly filling with C, of which the doses remove less than they bring."}}, "optB88-vdW": {"outcomes": {"50 to 650 °C": "no growth of HfSi, with solid SiC favoured"}, "°C": [100, 150, 200, 250, 300, 350, 400], "Hf in a cycle": [0, 0, 0, 0, 0, 0, 0], "Si in a cycle": [0, 0, 0, 0, 0, 0, 0], "Hf from the precursor alone, with no sink for its carbon": [0, 0, 0, 0, 0, 0, 0], "Hf from the precursor alone, if its residues can form solids, and its carbon graphite, with no barrier": [0, 0, 0, 0, 0, 0, 0], "still_changing_in_the_last_cycle": "525 to 550 °C", "C left in broken ligands by its first dose": [4.0, 7.1, 7.1, 7.2, 7.3, 8.8, 14], "at_400_°C_where_the_cycles_give_no_growth": {"left_on_each_nm2": {"Si*": 15, "C2*": 5.2, "Hf(cyclo[CCHCHCHCH])*": 0.83}, "most_limiting_step": "The face is still slowly filling with C, of which the doses remove less than they bring."}}, "RPBE": {"outcomes": {"50 to 125 °C": "no growth of HfSi, with solid SiC favoured", "150 to 200 °C": "no growth of HfSi", "225 to 650 °C": "no growth of HfSi, with solid SiC favoured"}, "°C": [100, 150, 200, 250, 300, 350, 400], "Hf in a cycle": [0, 0, 0, 0, 0, 0, 0.0055], "Si in a cycle": [0, 0, 0, 0, 0, 0, 0.011], "Hf from the precursor alone, with no sink for its carbon": [0, 0, 0, 0, 0, 0, 0], "Hf from the precursor alone, if its residues can form solids, and its carbon graphite, with no barrier": [0, 0, 0, 0, 0, 0, 0.024], "still_changing_in_the_last_cycle": "475 to 500 °C", "C left in broken ligands by its first dose": [0, 0, 0, 0.011, 0.073, 0.31, 0.73], "at_400_°C_where_the_cycles_give_no_growth": {"left_on_each_nm2": {"Si*": 15, "C2*": 2.2, "Hf(cyclo[CCHCHCHCH])*": 0.18}, "most_limiting_step": "HfCl* → Hf* + Cl*, in the dose and purge of SiH3CH3. Its barrier on the bare face is 1.25 eV. Made ten times faster both ways, it raises the growth a few cycles later from 0.0053 to 0.013, the most of 8 tried that pile up no residue. Over the last 20 of 200 more cycles the mean growth is 0.004 with that haste, and 0.0024 without. It makes a bare adatom, which real growth may not need."}}, "rev-vdW-DF2, if every adsorbate crowds every other": {"50 °C": "no growth of HfSi, with solid SiC favoured", "75 to 125 °C": "no growth of HfSi, with solid C favoured", "150 to 275 °C": "no growth of HfSi", "300 to 325 °C": "no growth of HfSi, with solid SiC favoured", "350 to 525 °C": "no growth of HfSi, with solid C favoured", "550 to 650 °C": "no growth of HfSi"}, "rev-vdW-DF2, if a metal atom can join or leave the film with one halogen, as at a kink": {"50 to 650 °C": "no growth of HfSi, with solid SiC favoured"}}, "one_simulated_cycle": {"about": "Cycle 100 of rev-vdW-DF2's simulation at 400 °C, on each nm². Only the largest amounts are given.", "doses": [{"dose": "HfCp2Cl2", "gases_given_off_less_taken_up": {}, "left_after_its_purge": {"Si*": 15, "C2*": 5.2, "Hf(cyclo[CCHCHCHCH])*": 0.93}, "change_in_solids": {}}, {"dose": "SiH3CH3", "gases_given_off_less_taken_up": {}, "left_after_its_purge": {"Si*": 15, "C2*": 5.2, "Hf(cyclo[CCHCHCHCH])*": 0.93}, "change_in_solids": {}}]}, "simulated_window_up_to_400_°C": {"rev-vdW-DF2": "none", "r²SCAN+rVV10": "none", "optB88-vdW": "none", "RPBE": "none", "agreement": "No functional has one.", "rev-vdW-DF2, if every adsorbate crowds every other": "none", "rev-vdW-DF2, if the steps whose tops weren't found have no barrier": "none", "rev-vdW-DF2, if a metal atom can join or leave the film with one halogen, as at a kink": "none"}}